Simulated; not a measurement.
{"formula": "LaGaBi2", "space_group": "P6/mmm", "property": "plasma frequency and Fermi velocity", "method": {"name": "r²SCAN+rVV10", "program": "The DFT code and BoltzTraP2 26.3.1", "known_error": "In our tests on 28 metals, its plasma frequencies missed the measured ones by 13% in the median and were mostly too high, most of all in the magnets Fe and FeSn, at 1.7 and 2.6 times the measured."}, "notes": ["BoltzTraP2 interpolated the bands from 1302 irreducible k-points. The sums over the Fermi surface are at 300 K, without spin–orbit coupling. The plasma frequency is Drude's, unscreened. All electrons are taken to have one mean free path λ, which isn't calculated. Correlations that make electrons heavier are left out."], "structure": {"cell": {"a": 13.621, "c": 4.364}, "sites": [["La", "6l", 0.2257, 0.4514, 0], ["Ga", "6j", 0.1813, 0, 0], ["Bi", "1b", 0, 0, 0.5], ["Bi", "2d", "1/3", "2/3", 0.5], ["Bi", "3f", 0.5, 0, 0], ["Bi", "6k", 0.3243, 0, 0.5]], "relaxed_in": "r²SCAN+rVV10", "starting_structure": "a measured one from the Crystallography Open Database"}, "values": {"plasma_frequency_eV": 3.29, "rms_fermi_velocity_1e5_m_per_s": 6.59, "resistivity_times_mean_free_path_1e-16_ohm_m2": 33.3, "lowest_plasma_frequency_eV": 2.58, "highest_plasma_frequency_eV": 4.38, "resistivity_times_mean_free_path_along_best_axis_1e-16_ohm_m2": 19.7, "resistivity_times_mean_free_path_along_worst_axis_1e-16_ohm_m2": 50.6}, "ground_state": {"method": "r²SCAN+rVV10", "program": "dft", "energy_above_hull_meV_per_atom": 0, "magnetic_order": "none"}, "notes_on_the_results": {"notes": ["The plasma frequency is 2.58 eV in the ab plane and 4.38 along c, with a root mean square of 3.29. On their own k-mesh, these sums have 0.28 states per eV and atom at the Fermi level.", "The resistivity times λ is 50.6 × 10⁻¹⁶ Ω m² in the ab plane and 19.7 along c, with a harmonic mean of 33.3."]}, "run_times": {"this_property": ["r²SCAN+rVV10 single point with band energies, 12 runs (24 atoms, 81 k-points): from 21 s (bands at 40 k-points) to 3.8 min (bands at 651 k-points) on 16 vCPUs (AMD EPYC), summing to 26 min.", "BoltzTraP2, band interpolation and Boltzmann transport, 6 runs (24 atoms): from 3 s (8 bands, 40 irreducible k-points) to 26 s (9 bands, 1,302 irreducible k-points) on 4 vCPUs (AMD EPYC), summing to 55 s.", "Together these used 6.9 vCPU-hours."]}}